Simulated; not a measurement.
{"formula": "Cd2SnGeAs4", "space_group": "I-4", "property": "Seebeck coefficient against doping and temperature", "of": {"carriers": "holes"}, "method": {"name": "Boltzmann equation at a constant relaxation time, on HSE06's bands with spin–orbit coupling, as our own script fitted them to its levels and r²SCAN's", "program": "The DFT code and BoltzTraP2 26.3.1", "known_error": "In our tests on five undoped semimetals at 300 K, it had the wrong sign in two, and missed the measured coefficients by 8 to 79 μV/K, while it gave another, Fe₂VAl, a false gap of about 1 eV. In later tests with the DFT code on ScAs and WSi₂, whose bands overlap by over 1 eV, it had the right signs, and missed their small coefficients by up to 7 μV/K. In our tests on 16 doped crystals with gaps under 1 eV in r²SCAN, it missed 66 measured coefficients by 20 μV/K in the median, and nine in ten by under 70."}, "notes": ["BoltzTraP2 interpolated the bands from 171 k-points that symmetry leaves distinct, and misses further points near the edges by about 3 meV.", "Each mass is that of one parabolic band with as many holes and the same conductivity or Seebeck coefficient. Those are of the holes alone, and count the undoped crystal's own among them.", "The values without an axis are for grains of all orientations side by side.", "While one sign of carrier conducts, the coefficient depends on how the relaxation time changes with energy, and not on its length. The second set of values has scattering in proportion to the density of states, which in doped crystals missed measurements by more, nearly always falling short, and sometimes had the wrong sign.", "Doping only moves the Fermi level in the static crystal's bands, which is crude at 10²¹ per cm³. Phonon drag and polarons are left out, and whether the crystal can be so doped or so heated isn't calculated."], "caution": "Some of these results are doubtful; see the notes after them.", "structure": {"cell": {"a": 6.034, "c": 11.614}, "sites": [["Cd", "2a", 0, 0, 0], ["Cd", "2c", 0, 0.5, 0.25], ["Sn", "2b", 0, 0, 0.5], ["Ge", "2d", 0, 0.5, 0.75], ["As", "8g", 0.2337, 0.264, 0.6306]], "relaxed_in": "r²SCAN+rVV10", "starting_structure": "a calculated one from the Materials Project"}, "values": {"net_doping_per_cm3": [1e+18, 1e+19, 1e+20, 1e+21], "seebeck_coefficient_microvolt_per_K": {"300 K": [364, 201, 92, 38], "600 K": [461, 329, 172, 73], "900 K": [-25, 380, 234, 103]}, "seebeck_coefficient_with_scattering_by_density_of_states_microvolt_per_K": {"300 K": [226, 77, 32, 10], "600 K": [-218, 172, 73, 21], "900 K": [-243, -180, 99, 32]}, "seebeck_coefficient_by_axis_microvolt_per_K": {"a": {"300 K": [405, 226, 91, 38], "600 K": [472, 339, 171, 74], "900 K": [-24, 383, 234, 104]}, "c": {"300 K": [322, 167, 94, 36], "600 K": [444, 312, 172, 72], "900 K": [-27, 373, 234, 102]}}, "conductivity_over_relaxation_time_1e18_per_ohm_m_s": {"300 K": [0.098, 0.83, 6.3, 48], "600 K": [0.074, 0.68, 5.9, 46], "900 K": [0.23, 0.61, 5.5, 44]}, "conductivity_over_relaxation_time_by_axis_1e18_per_ohm_m_s": {"a": {"300 K": [0.073, 0.72, 6.3, 46], "600 K": [0.068, 0.63, 5.8, 45], "900 K": [0.22, 0.58, 5.3, 43]}, "c": {"300 K": [0.15, 1.1, 6.3, 51], "600 K": [0.086, 0.76, 6.2, 50], "900 K": [0.26, 0.66, 5.8, 47]}}, "undoped_seebeck_coefficient_microvolt_per_K": {"300 K": -496, "600 K": -261, "900 K": -173}, "undoped_seebeck_coefficient_with_scattering_by_density_of_states_microvolt_per_K": {"300 K": -646, "600 K": -308, "900 K": -195}, "undoped_seebeck_coefficient_by_axis_microvolt_per_K": {"a": {"300 K": -536, "600 K": -264, "900 K": -174}, "c": {"300 K": -436, "600 K": -257, "900 K": -171}}, "undoped_conductivity_over_relaxation_time_1e18_per_ohm_m_s": {"300 K": 0.00037, "600 K": 0.052, "900 K": 0.34}, "undoped_conductivity_over_relaxation_time_by_axis_1e18_per_ohm_m_s": {"a": {"300 K": 0.00034, "600 K": 0.049, "900 K": 0.32}, "c": {"300 K": 0.00044, "600 K": 0.058, "900 K": 0.37}}, "undoped_carriers_of_each_sign_per_cm3": {"300 K": 450000000000000.0, "600 K": 8e+16, "900 K": 6.4e+17}, "fermi_level_below_the_valence_band_top_eV": {"300 K": [-0.03, 0.03, 0.15, 0.4], "600 K": [-0.16, -0.03, 0.12, 0.39], "900 K": [-0.29, -0.13, 0.07, 0.37]}, "conductivity_mass_in_electron_masses": {"300 K": [0.29, 0.34, 0.45, 0.59], "600 K": [0.41, 0.42, 0.48, 0.61], "900 K": [0.48, 0.48, 0.52, 0.64]}, "seebeck_mass_in_electron_masses": {"300 K": [0.36, 0.45, 0.7, 1.3], "600 K": [0.61, 0.64, 0.8, 1.3], "900 K": [0.81, 0.83, 0.92, 1.2]}, "highest_power_factor_over_relaxation_time_1e10_W_per_m_K2_s": {"300 K": 6.9, "600 K": 25, "900 K": 47}, "doping_at_that_power_factor_per_cm3": {"300 K": 7e+20, "600 K": 8e+20, "900 K": 9e+20}, "seebeck_coefficient_at_that_power_factor_microvolt_per_K": {"300 K": 46, "600 K": 80, "900 K": 110}, "with_a_coefficient_of_at_least_100_microvolt_per_K": {"highest_power_factor_over_relaxation_time_1e10_W_per_m_K2_s": {"300 K": 5.2, "600 K": 24}, "doping_at_that_power_factor_per_cm3": {"300 K": 8e+19, "600 K": 5e+20}, "seebeck_coefficient_at_that_power_factor_microvolt_per_K": {"300 K": 100, "600 K": 101}}, "gap_of_these_bands_eV": 0.39}, "ground_state": {"method": "r²SCAN+rVV10", "program": "dft", "energy_above_hull_meV_per_atom": 3, "magnetic_order": "none"}, "notes_on_the_results": {"notes": ["The bands are r²SCAN's, corrected by a fit to HSE06's own levels at 35 k-points. Near the edges the fit misses a point that is left out of it by about 4 meV, on average.", "The bands have a gap of 0.39 eV, against a gap of 0.02 eV in r²SCAN with spin–orbit coupling. HSE06 was made self-consistent on a thin k-mesh, which can widen a narrow gap by about 0.05 eV.", "Within 0.3 eV of their top, the valence bands have maxima at Γ (one valley).", "The undoped crystal's own electrons and holes change the coefficient by 10 μV/K or more up to 10¹⁸ per cm³ at 600 K and up to 10¹⁹ at 900 K, and the second set's often at heavier doping and lower temperature too. Those values, of which some even have their sign reversed, hang on the gap, and on giving electrons and holes the same relaxation time.", "The undoped values hang on the gap, and the coefficient above all on the assumption that electrons and holes have the same relaxation time. At 300 and 600 K they hold only for a perfect crystal, since a real one's defects can outnumber so few carriers.", "The highest power factor is sought among the dopings of 10¹⁷ to 10²¹ per cm³ that give the coefficient the carriers' own sign, and leave the Fermi level within 0.5 eV of the gap. At 300 and 600 K its coefficient is under 100 μV/K in size, so the carriers' own conduction of heat would leave a poor thermoelectric.", "The remaining notes are on the crystal's structure and ground state.", "In r²SCAN+rVV10, a gap as narrow as this crystal's is often half the real one, or less."]}, "run_times": {"this_property": ["r²SCAN single point, 2 runs (8 atoms): 9 s (4×4×4 k-mesh) and 27 s (432 k-points) on 4 vCPUs (AMD EPYC).", "r²SCAN single point with band energies (8 atoms, 200 k-points, bands at 162 k-points): 14 s on 16 vCPUs (AMD EPYC).", "r²SCAN single point with band energies, 2 runs (8 atoms, 200 k-points, bands at 3 k-points): 14 to 16 s each on 4 vCPUs (AMD EPYC).", "r²SCAN+SOC single point with band energies, 6 runs (8 atoms, 245 k-points): from 17 s (bands at 3 k-points) to 50 s (bands at 82 k-points) on 16 vCPUs (AMD EPYC), summing to 3.0 min.", "Gaussian-process model of a hybrid's correction to the bands, 3 runs: 1 to 2 s each on 4 vCPUs (AMD EPYC), summing to 4 s.", "HSE06+SOC single point with band energies, 2 runs (8 atoms, 16 k-points, light settings): 4.0 min (bands at 18 k-points) and 5.1 min (bands at 12 k-points) on 16 vCPUs.", "BoltzTraP2, band interpolation and Boltzmann transport (8 atoms, 10 bands, 171 irreducible k-points): 11 s on 4 vCPUs (AMD EPYC).", "BoltzTraP2, band interpolation and search for valleys (8 atoms, 10 bands, 171 irreducible k-points): 10 s on 4 vCPUs (AMD EPYC).", "Together these used 3.4 vCPU-hours."]}}